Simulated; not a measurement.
{"fragment": "O2", "formula": "O2", "covered_by": "CO*, 10 in the cell, or 9.9 a nm²", "face": "Rh(111)", "about": "Part of a network of reactions for the thermal atomic layer deposition of Rh on itself. The slab was cut from the crystal at rev-vdW-DF2's lattice (a = 3.811 Å), and is 6.6 Å thick, with its lowest 50% of atoms held. In rev-vdW-DF2's tests of this slab with Cl, CO and an adatom, a finer k-mesh than the energies' moved an energy of adsorption by up to 0.01 eV (0.6%), a wider cell (where the site was the same) by 0.04 eV (2.1%), and more held layers by 0.06 eV (3.0%), where the percentages are of those energies' mean size. The clean slab has no moment in rev-vdW-DF2, but r²SCAN+rVV10 has a magnetic state that is 3 meV an atom lower, which isn't used.", "method": "Plane-wave PAW DFT in our DFT code. rev-vdW-DF2 made the structures and vibrations, from starts that learned potentials proposed, and r²SCAN+rVV10, optB88-vdW and RPBE are single points on those structures. optB88-vdW is close kin to rev-vdW-DF2, so their agreement shows little. RPBE has no dispersion, so it binds large fragments too weakly, to the slab and to each other. A star marks what is adsorbed. Energies are electronic, with no zero-point energy unless they say so. PET-MAD ran with D3 dispersion. The slab is Rh64, with its lowest 32 atoms held, in a cell of 1.01 nm² by 25 Å, with a dipole correction. Its k-mesh is 2×2 shifted for structures and 3×3 shifted for energies, which are extrapolated from a Gaussian smearing of 0.2 eV. Each energy had a search for lower electronic states. rev-vdW-DF2's also tested for a magnet, and the other methods have spin only where it found one. In a bond or a structure the slab's atoms are marked (s) and the layer's (l), and z is from the slab's highest atom under the layer alone. Atoms count as bonded within 1.22 times the sum of their covalent radii plus 0.1 Å, and hollows of different stacking aren't told apart. Wavenumbers are with the slab held still, so by the reduced mass the stretch of a bond to one of its atoms is too low, by up to about half where that atom is much the lighter. The layer is held still too, so the stretch of a heavy atom's bond to one of its light atoms can be several times too low. The layer's copies are spectators, and whatever the equation names is added to them. Every structure has that same count, which stay whole on the slab but are arranged anew, and its energy is taken against the layer alone, as its own search arranged it, which needn't be the lowest way. What is added can squeeze the spectators into the rest of a small cell, which can cost more than on a wide face at this coverage. Only a metal atom that is added, bare or in a complex, may bond to spectators, and not if one of its ligands is their like. Any other bond to one counts as another species, and so as another step. Whether such a layer would form, or last at a process's temperature, isn't tested here.", "the_layer_alone_in_rev-vdW-DF2": {"copies_by_their_bonds": {"C to 3 Rh": 6, "C to 2 Rh": 2, "C to 1 Rh": 2}}, "known_errors": ["Against 9 binding energies of H, O and small molecules on Ru, Rh and Ir, derived from measurements, the mean absolute error was 0.33 eV (29% of the mean size) in rev-vdW-DF2, 0.49 (43%) in r²SCAN+rVV10, 0.33 (29%) in optB88-vdW and 0.29 (25%) in RPBE. In rev-vdW-DF2, all of them were too strong. RPBE's error is mostly that of NH₃ and two alkanes, which it binds too weakly or not at all. In rev-vdW-DF2, 7 differences between them of over 0.2 eV (0.61 on average) were 25% off, and 100% had the right sign. So rev-vdW-DF2 missed our pass mark (0.2 eV and 25%, with differences under 50% off and 85% right in sign). Trends between faces are barely tested. No measured case had a halogen, a precursor or a large ligand, or was on Mo or a compound.", "That check is of clean faces. Among spectators only two values were checked, water's binding among O on Ru and CO's barrier to burning among O on Rh (with 0.44 of a layer, against the measured 0.5), and the mean absolute error was 0.18 eV (20% of the mean size) in rev-vdW-DF2, 0.33 (37%) in r²SCAN+rVV10, 0.18 (21%) in optB88-vdW and 0.27 (30%) in RPBE. These are too few for a pass.", "A lower arrangement may exist. A fragment that is no step's reactant has seldom had such a start.", "Of 161 random states and tops on covered faces, a search twice as long from another seed found one lower by over 0.1 eV for 29 (18%), by 1.12 eV at most, and only a higher one for 25. It found one for 1 of the 2 that had none.", "In 14 random cases with no spin in the narrower cells, VASP's r²SCAN+rVV10 gave the saddles' heights over their two ends within 0.008 eV of this program's on average (1.0% of their mean size), and 0.04 eV at worst."], "search": "The learned potential PET-MAD relaxed 56 starts, and then 32 changes to the lowest. The starts brought the free molecule down onto the layer or into a hole in it, or took its poses from the clean face, so a lower form may lie behind a barrier. Another learned potential relaxed the lowest again. DFT relaxed 6 of the proposed structures.", "reaction": "O2(g) → O2*", "its_energy_eV": {"covered": {"rev-vdW-DF2": -1.03, "r²SCAN+rVV10": -1.09, "optB88-vdW": -1.1, "RPBE": 0.1, "range": "1.20 eV, 145% of their mean size (0.07 eV without RPBE)", "signs": "differ, but only by RPBE's"}, "clean": {"rev-vdW-DF2": -1.7, "r²SCAN+rVV10": -1.71, "optB88-vdW": -1.73, "RPBE": -0.92}}, "rise_from_the_clean_face_eV": {"rev-vdW-DF2": 0.66, "r²SCAN+rVV10": 0.62, "optB88-vdW": 0.63, "RPBE": 1.02, "range": "0.40 eV, 55% of their mean size (0.04 eV without RPBE)", "signs": "agree"}, "in_rev-vdW-DF2": {"bonded": "O to 2 Rh; O to 1 Rh", "bonded_on_the_clean_face": "O to 2 Rh; O to 1 Rh", "bonds_to_the_slab_Å": {"O1–Rh(s)": [2.13, 2.13], "O2–Rh(s)": [1.97]}, "own_bonds_Å": {"O1–O2": 1.4}, "bader_charge_e": -0.64, "bader_charges_e": {"O1": -0.34, "O2": -0.3}, "work_function_eV": {"the_layer_alone": 7.07, "with_it": 7.03}, "wavenumbers_cm-1": "217 222 363 383 485 763", "to_the_nearest_spectators_Å": ["O1–C(l) 2.87", "O1–C(l) 2.87", "O2–C(l) 3.35"], "structure_Å": "O1 0.00 0.00 1.54; O2 1.20 -0.69 1.70; Rh(s) -0.92 -0.99 -0.11; Rh(s) 0.40 1.29 -0.11; Rh(s) 1.74 -1.01 -0.17; C(l) -0.96 -2.70 1.33; C(l) 1.86 2.18 1.33; C(l) 4.33 0.47 1.37"}, "doubts": ["Some of these results are doubtful; see the notes after them."], "notes_on_the_results": {"doubts": ["In rev-vdW-DF2 1 of 3 starts of O2* on the clean face didn't stay as they were. The lowest of those became 2 O*, 2.59 eV below the given state, which may be short-lived."]}, "run_times": ["a search for a fragment's layers with the learned potential PET-MAD (104 atoms): 1,546 s on 16 vCPUs (AMD EPYC).", "anneals by molecular dynamics, and relaxations with a learned potential, and not DFT (84 atoms): 80 s on one shared H100.", "relaxations with a learned potential, and not DFT, 2 runs (84 to 86 atoms): 2 s each on one shared H100.", "rev-vdW-DF2 relaxation of a slab in our DFT code, 10 runs (84 to 86 atoms): 51 to 1,026 s each on 16 vCPUs (AMD EPYC, Intel Xeon).", "rev-vdW-DF2 single point on a slab in our DFT code, with a search for lower electronic states, 3 runs (84 to 86 atoms): 80 to 303 s each on 16 vCPUs (AMD EPYC, Intel Xeon).", "a search for a fragment's poses with the learned potential PET-MAD (66 atoms): 126 s on 16 vCPUs (AMD EPYC).", "a search for a fragment's poses among spectators with the learned potential PET-MAD (86 atoms): 302 s on 16 vCPUs (AMD EPYC).", "r²SCAN+rVV10 single point on a slab in our DFT code, with a search for lower electronic states, 2 runs (84 to 86 atoms): 170 to 171 s each on 16 vCPUs (AMD EPYC).", "optB88-vdW single point on a slab in our DFT code, with a search for lower electronic states, 2 runs (84 to 86 atoms): 48 to 56 s each on 16 vCPUs (AMD EPYC).", "RPBE single point on a slab in our DFT code, with a search for lower electronic states, 2 runs (84 to 86 atoms): 43 to 49 s each on 16 vCPUs (AMD EPYC, Intel Xeon).", "rev-vdW-DF2 force constants of an adsorbate by finite differences in our DFT code (86 atoms): 161 s on 16 vCPUs (AMD EPYC)."]}